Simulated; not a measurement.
{"formula": "Yb2Ni12P7", "space_group": "P-6", "property": "sound speeds, the Debye temperature, and rough estimates of the thermal conductivity", "method": {"name": "Christoffel's equation for sound, starting from the crystal as relaxed in revPBE", "program": "dft", "run_in": "revPBE", "by_quantity": ["Debye temperature, longitudinal speed of sound, transverse speed of sound: revPBE, from the elastic constants"], "in_general": "The elastic constants, from strained cells in the ground state's own method, give the speeds and the Debye temperature. Cahill's model gives the conductivity of a glass, and Slack's formula a rough one for the crystal, with no scattering calculated and the anharmonicity guessed from Poisson's ratio. In our test on 51 measured crystals, with r²SCAN's elastic constants, Slack's was typically off by a factor of 2.6, either way. The ground state's own program gives the stresses. Our own scripts fit the elastic constants to them, and apply the published formulas."}, "values": {"longitudinal_sound_speed_of_a_polycrystal_in_km/s": 5.44, "shear_sound_speed_of_a_polycrystal_in_km/s": 2.76, "Debye_mean_of_the_sound_speeds_in_km/s": 3.09, "highest_sound_speed_in_any_direction_in_km/s": 5.67, "lowest_sound_speed_in_any_direction_in_km/s": 2.59, "acoustic_impedance_of_a_polycrystal_in_MRayl": 43.2, "Debye_temperature_from_the_elastic_constants_in_K": 395, "least_lattice_thermal_conductivity_at_300_K_by_Cahill's_model_in_W/(m_K)": 0.99, "lattice_thermal_conductivity_at_300_K_by_Slack's_formula_in_W/(m_K)": null}, "structure": {"cell": {"a": 9.117, "c": 3.684}, "sites": [["Yb", "1a", 0, 0, 0], ["Yb", "1d", "1/3", "2/3", 0.5], ["Ni", "3j", 0.0981, 0.392, 0], ["Ni", "3j", 0.3923, 0.214, 0], ["Ni", "3k", 0.0488, 0.7633, 0.5], ["Ni", "3k", 0.5437, 0.1195, 0.5], ["P", "1e", "2/3", "1/3", 0], ["P", "3j", 0.0773, 0.6289, 0], ["P", "3k", 0.2604, 0.0398, 0.5]], "relaxed_in": "revPBE", "starting_structure": "a calculated one from the Materials Project"}, "notes_on_the_results": {"notes": ["Sound, from the elastic constants by the DFT code's revPBE: in a polycrystal 5.44 km/s lengthwise and 2.76 in shear, from a bulk modulus of 154 GPa, a shear modulus of 60.6 GPa and a density of 7.94 g/cm³. Its acoustic impedance is 43.2 MRayl.", "The three waves' speeds in km/s are 5.67, 2.92 and 2.59 along a; 5.23, 2.59 and 2.59 along c. Over all directions they range from 2.59 to 5.67.", "Debye temperature: 395 K, from a mean speed of 3.09 km/s, which is over the single crystal's directions and weights the slowest waves most.", "Cahill's model gives 0.99 W/(m K) at 300 K for the conductivity that its lattice would have as a glass, which is roughly the least that it could have.", "In revPBE it is a metal, whose electrons carry and scatter heat, so Slack's estimate is left out."]}, "run_times": {"this_calculation": ["revPBE relaxation in a fixed cell for the elastic constants, 4 runs (21 atoms, 1,152 k-points, 5 steps): 11 to 60 min each on 16 vCPUs, summing to 2.0 h."]}}